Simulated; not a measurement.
{"material": "amorphous SiO₂/largely crystalline HfO₂ with an oxide layer of 50% Al and 50% Dy, at 3.6×10¹⁴ cations/cm²", "family": "thinner and thicker dipole layers between amorphous silica and largely crystalline hafnia", "design": {"dopant": "Al", "codopant": "Dy", "share": 50, "cations": 4}, "added_cations_1e14_per_cm2": {"Al": 1.81, "Dy": 1.81}, "method": "Learned potentials made this structure. NEP89 quenched the two films, and PET-MAD relaxed them, and then, with every mass set to 25 u, melted the middle of the stack at 5000 K, held it at 3200 K for 4.5 ps, cooled it to 1400 K in 9 ps and then to 100 K, and relaxed it. r²SCAN in our DFT code at 500 eV (PAW, Γ point, dipole correction) then relaxed it for up to 12 steps, towards 0.12 eV/Å. Atoms tagged 0 stayed where the potentials put them, and those tagged 2 moved as one body. The undoped stacks' and crystalline oxides' values were calculated beforehand in our DFT code, with the same PAW files. A threshold shift is the vacuum step of a blank, which is the same stack with a layer of HfO₂, less this stack's. The learned potential is poor for open 4f shells, so it melted Y in place of Dy, and only the DFT relaxation tells the two apart. There Dy is trivalent, with its 4f electrons held in the core, so their levels are left out of the gap. The blank's layer has as many cations as this one. What HSE06 adds to the blank is taken from a blank with eight. No cell was tested for whether bonds still join the silica to the hafnia.", "check_against_measurements": "At this dose the method failed its check. With La, Al and Y, mean shifts from the blank were 0.165 V off, where predicting no shift gives 0.166, though the three came out in the measured order. From the stack with no layer, which wasn't the check's zero, they were 0.05 V off. The measured values were interpolated or scaled from other doses, and the other elements and quantities are unchecked at this one. Measured with Al alone, in other stacks: +40 mV for each 10¹⁴/cm² (Suarez-Segovia et al., IEEE Electron Device Letters), and +0.12 V for 0.56 nm of its oxide (Zheng et al., IEEE Transactions on Electron Devices, 2022). Measured with Dy alone, in other stacks: about −0.25 V from a 1 nm cap, of which an unknown share reached the interface (Van Elshocht et al., Journal of Vacuum Science and Technology B 27, 209, 2009).", "limits": "There is no silicon channel, gate metal or fixed charge, and the layer was put at the interface by hand. The potentials have no explicit long-range electrostatics. PET-MAD's energies favour large dipoles more than r²SCAN's do, so it probably exaggerates differences between layers. The slab's free faces can set its gap. The melt's height is fixed by an assumed volume for each oxide, which the added thickness mostly repeats.", "note": "This is one small glass. Its step scatters from glass to glass by 0.6 to 1.2 V, depending on the layer, so only the mean of many is a prediction. A state's shares are as our DFT code divides it among the atoms, and another division would give other shares.", "caution": "Some of these results are doubtful; see the notes after them.", "zero_of_the_shifts": "The blank only adds HfO₂ to HfO₂, which should shift nothing, yet its vacuum step lies 0.21 ± 0.05 V from that of the stack with no layer, for an unknown cause. So the zero of these shifts is unsure by about that much, and those from the blank were mostly more negative than the measured ones. This layer's mean shift is negative from the blank and positive from the stack with no layer, so the calculation doesn't show which way it moves a threshold.", "threshold_shift_of_all_cells_V": {"mean": -0.112, "standard_error": 0.088, "cells": 124, "mean_from_the_stack_with_no_layer": 0.103}, "r2SCAN": {"vacuum_step_hafnia_less_silica_eV": -1.668, "slab_gap_eV": 3.645, "highest_filled_state_shares": {"O": 0.93, "Si": 0.01, "Hf": 0.04, "Dy": 0.01, "Al": 0.0}, "lowest_empty_state_shares": {"O": 0.37, "Si": 0.0, "Hf": 0.62, "Dy": 0.0, "Al": 0.0}, "threshold_shift_V": 0.001, "largest_force_left_eV_per_angstrom": 0.063, "dopants": {"Al": {"effective_coordination_number": 4.91, "oxygen_bond_angstrom": 1.839, "share_of_its_oxygens_on_Si": 0.2, "share_of_its_oxygens_on_Hf": 0.8}, "Dy": {"effective_coordination_number": 5.9, "oxygen_bond_angstrom": 2.322, "share_of_its_oxygens_on_Si": 0.5, "share_of_its_oxygens_on_Hf": 0.5}}, "Si_O_Si_bridges": 42, "oxygens_on_one_Si": 12, "O_O_bonds": 0}, "structure_from_the_learned_potentials": {"cell_angstrom": [10.5, 10.5, 28.0], "elements": "O O O Si O O Si O O Si Si Si O O Si Si O Si O Si O Si Si Si O O Si O Si O O O Si Si O O Si O O Si O O Si O O O O O O O O O O Si O Si Si O O Si O O O O O O O O Si O O O O O O O Hf Hf Hf Hf Hf Hf O Hf O Hf O O O O Hf O Hf O O O Hf O O Hf O O O O O O Hf Hf O O O O Hf Hf O O O O O O O O O O Hf O O O O O Hf Hf Hf Hf O Hf O Hf O O O O O Hf O O Dy O Dy O O Al Al O", "tags": "1001000010000011101111011111001000101000010000101111001100011000011101012112222121111112122211222211221111112121212121112122212122112222121212211111111111", "positions_angstrom": [[6.928, 10.021, 10.962], [1.394, 6.51, 7.612], [8.62, 4.161, 5.354], [10.103, 6.874, 11.39], [8.257, 10.079, 8.894], [5.277, 7.773, 5.826], [3.845, 8.242, 6.394], [9.301, 0.424, 6.792], [6.237, 4.684, 11.376], [4.896, 7.31, 9.105], [1.675, 0.043, 8.98], [8.517, 4.153, 8.482], [9.757, 8.275, 7.526], [2.667, 0.768, 7.943], [5.54, 9.399, 11.443], [7.609, 0.693, 10.059], [7.087, 10.0, 15.042], [6.628, 7.547, 6.68], [4.544, 5.952, 9.856], [3.413, 1.089, 11.111], [4.053, 2.165, 10.08], [8.471, 2.364, 12.669], [4.367, 3.67, 6.397], [5.579, 7.38, 13.735], [7.062, 7.026, 14.35], [8.452, 6.502, 11.675], [7.835, 5.013, 11.359], [0.487, 5.57, 11.726], [2.022, 5.938, 6.229], [6.277, 7.185, 8.247], [5.963, 8.746, 12.895], [3.202, 4.806, 6.262], [3.911, 0.792, 6.932], [8.727, 9.536, 7.444], [6.611, 1.955, 9.616], [3.847, 7.892, 7.998], [7.999, 6.414, 15.629], [3.892, 2.138, 5.974], [4.679, 3.568, 7.986], [0.535, 7.675, 8.332], [0.061, 2.708, 6.523], [8.423, 1.426, 11.3], [7.195, 4.681, 6.025], [7.486, 8.92, 6.612], [1.434, 8.998, 8.576], [0.747, 5.16, 5.512], [2.592, 7.34, 18.548], [3.81, 9.864, 6.151], [10.444, 7.234, 9.808], [4.99, 8.407, 10.306], [9.374, 7.121, 15.082], [2.785, 1.904, 12.307], [7.202, 4.192, 7.562], [10.064, 4.243, 6.174], [8.574, 3.925, 12.266], [4.754, 5.386, 11.382], [5.148, 2.332, 8.915], [7.341, 6.294, 5.963], [0.371, 0.977, 8.779], [0.006, 1.114, 14.55], [2.269, 0.16, 10.452], [2.702, 7.331, 5.64], [9.688, 4.899, 7.625], [8.979, 2.593, 8.599], [5.714, 4.137, 5.547], [5.02, 6.501, 12.523], [3.378, 4.656, 11.702], [8.313, 4.858, 9.845], [9.943, 1.676, 7.647], [4.626, 7.202, 14.992], [5.21, 1.019, 7.928], [4.516, 0.088, 11.726], [9.941, 0.826, 22.646], [9.862, 4.466, 18.944], [2.076, 4.237, 14.07], [1.191, 3.219, 20.63], [2.944, 4.637, 21.111], [1.191, 1.974, 22.218], [8.197, 7.219, 22.221], [6.623, 0.084, 16.751], [6.443, 4.638, 21.11], [6.236, 3.289, 15.253], [6.576, 4.351, 18.97], [8.49, 8.291, 18.479], [1.062, 4.149, 17.013], [1.276, 5.952, 17.884], [4.336, 1.63, 15.45], [8.203, 8.468, 20.638], [7.27, 2.355, 13.804], [1.193, 5.747, 20.83], [9.944, 9.883, 21.124], [1.195, 8.468, 20.638], [2.934, 0.155, 16.162], [7.554, 4.817, 15.686], [9.947, 8.515, 22.6], [2.943, 8.517, 22.594], [8.192, 1.972, 22.216], [2.941, 3.269, 22.586], [2.752, 4.541, 18.953], [3.372, 5.651, 15.008], [9.942, 3.268, 22.591], [4.692, 0.498, 20.827], [10.376, 7.312, 18.346], [4.679, 9.843, 16.973], [8.487, 9.847, 17.24], [4.589, 4.463, 16.511], [4.73, 4.925, 18.361], [1.084, 2.968, 18.5], [4.694, 5.751, 20.823], [9.751, 1.912, 18.594], [6.44, 3.268, 22.582], [1.703, 1.346, 17.603], [2.941, 9.885, 21.12], [4.464, 8.536, 18.537], [2.948, 6.074, 22.639], [5.152, 6.753, 18.14], [8.195, 0.495, 20.832], [10.143, 9.651, 19.082], [2.393, 6.66, 13.507], [1.21, 9.389, 16.963], [2.942, 0.828, 22.642], [7.773, 7.03, 17.126], [1.19, 0.496, 20.833], [4.69, 3.225, 20.627], [6.442, 9.886, 21.119], [2.851, 9.722, 19.074], [6.444, 6.075, 22.638], [10.272, 8.084, 12.463], [8.198, 3.219, 20.63], [8.195, 5.748, 20.827], [8.265, 3.291, 18.497], [3.161, 2.584, 14.048], [4.691, 1.974, 22.212], [4.696, 7.221, 22.217], [9.943, 6.073, 22.643], [9.944, 4.634, 21.115], [4.744, 3.966, 14.108], [1.194, 7.22, 22.222], [1.615, 1.414, 14.83], [6.445, 8.517, 22.591], [1.953, 6.5, 16.111], [4.694, 8.473, 20.635], [6.44, 0.828, 22.64], [10.317, 0.334, 17.35], [9.753, 1.567, 15.908], [10.228, 10.003, 14.42], [8.444, 8.798, 13.702], [9.903, 1.93, 13.303], [1.094, 8.099, 14.583], [6.995, 2.167, 17.033], [2.735, 9.453, 14.744], [1.949, 5.248, 12.549], [1.311, 8.668, 18.739], [6.484, 9.365, 18.821]]}, "structure_after_r2SCAN": {"cell_angstrom": [10.5, 10.5, 28.0], "elements": "O O O Si O O Si O O Si Si Si O O Si Si O Si O Si O Si Si Si O O Si O Si O O O Si Si O O Si O O Si O O Si O O O O O O O O O O Si O Si Si O O Si O O O O O O O O Si O O O O O O O Hf Hf Hf Hf Hf Hf O Hf O Hf O O O O Hf O Hf O O O Hf O O Hf O O O O O O Hf Hf O O O O Hf Hf O O O O O O O O O O Hf O O O O O Hf Hf Hf Hf O Hf O Hf O O O O O Hf O O Dy O Dy O O Al Al O", "tags": "1001000010000011101111011111001000101000010000101111001100011000011101012112222121111112122211222211221111112121212121112122212122112222121212211111111111", "positions_angstrom": [[6.946, 10.018, 10.984], [1.394, 6.51, 7.612], [8.62, 4.161, 5.354], [10.122, 6.82, 11.357], [8.257, 10.079, 8.894], [5.277, 7.773, 5.826], [3.845, 8.242, 6.394], [9.301, 0.424, 6.792], [6.235, 4.683, 11.346], [4.896, 7.31, 9.105], [1.675, 0.043, 8.98], [8.517, 4.153, 8.482], [9.757, 8.275, 7.526], [2.667, 0.768, 7.943], [5.544, 9.399, 11.434], [7.61, 0.679, 10.042], [7.084, 9.88, 14.93], [6.628, 7.547, 6.68], [4.535, 5.949, 9.835], [3.415, 1.074, 11.095], [4.046, 2.153, 10.068], [8.503, 2.326, 12.597], [4.367, 3.67, 6.397], [5.533, 7.334, 13.696], [7.018, 6.932, 14.263], [8.46, 6.494, 11.681], [7.831, 5.006, 11.35], [0.467, 5.487, 11.663], [2.022, 5.938, 6.229], [6.277, 7.185, 8.247], [5.935, 8.686, 12.855], [3.202, 4.806, 6.262], [3.911, 0.792, 6.932], [8.727, 9.536, 7.444], [6.605, 1.944, 9.623], [3.847, 7.892, 7.998], [7.97, 6.302, 15.504], [3.892, 2.138, 5.974], [4.679, 3.568, 7.986], [0.535, 7.675, 8.332], [0.061, 2.708, 6.523], [8.482, 1.413, 11.226], [7.195, 4.681, 6.025], [7.486, 8.92, 6.612], [1.434, 8.998, 8.576], [0.747, 5.16, 5.512], [2.561, 7.158, 18.418], [3.81, 9.864, 6.151], [10.438, 7.212, 9.79], [5.002, 8.417, 10.289], [9.336, 7.017, 14.951], [2.753, 1.884, 12.274], [7.202, 4.192, 7.562], [10.064, 4.243, 6.174], [8.561, 3.902, 12.245], [4.734, 5.348, 11.343], [5.148, 2.332, 8.915], [7.341, 6.294, 5.963], [0.371, 0.977, 8.779], [-0.004, 1.04, 14.456], [2.282, 0.128, 10.446], [2.702, 7.331, 5.64], [9.688, 4.899, 7.625], [8.979, 2.593, 8.599], [5.714, 4.137, 5.547], [4.951, 6.447, 12.505], [3.367, 4.59, 11.622], [8.322, 4.872, 9.84], [9.943, 1.676, 7.647], [4.596, 7.144, 14.963], [5.21, 1.019, 7.928], [4.531, 0.095, 11.722], [9.913, 0.637, 22.502], [9.837, 4.307, 18.798], [2.077, 4.152, 14.0], [1.164, 3.03, 20.486], [2.916, 4.447, 20.968], [1.164, 1.785, 22.074], [8.169, 7.029, 22.078], [6.585, -0.048, 16.621], [6.416, 4.448, 20.967], [6.236, 3.155, 15.137], [6.552, 4.167, 18.832], [8.463, 8.154, 18.347], [1.057, 3.982, 16.872], [1.235, 5.788, 17.747], [4.348, 1.496, 15.383], [8.175, 8.279, 20.495], [7.286, 2.241, 13.703], [1.165, 5.558, 20.687], [9.916, 9.694, 20.98], [1.167, 8.279, 20.494], [2.933, 0.002, 16.059], [7.541, 4.702, 15.556], [9.919, 8.326, 22.457], [2.915, 8.328, 22.45], [8.165, 1.782, 22.072], [2.913, 3.08, 22.443], [2.723, 4.357, 18.82], [3.359, 5.572, 14.918], [9.914, 3.078, 22.448], [4.664, 0.309, 20.684], [10.342, 7.159, 18.19], [4.665, 9.667, 16.84], [8.446, 9.729, 17.137], [4.52, 4.336, 16.396], [4.704, 4.748, 18.248], [1.072, 2.802, 18.359], [4.667, 5.562, 20.679], [9.732, 1.741, 18.472], [6.412, 3.079, 22.438], [1.686, 1.178, 17.49], [2.913, 9.696, 20.977], [4.445, 8.36, 18.399], [2.92, 5.885, 22.496], [5.126, 6.574, 18.026], [8.167, 0.306, 20.688], [10.136, 9.485, 18.933], [2.386, 6.568, 13.414], [1.184, 9.23, 16.808], [2.914, 0.639, 22.499], [7.731, 6.912, 16.997], [1.163, 0.307, 20.689], [4.662, 3.035, 20.484], [6.414, 9.696, 20.976], [2.821, 9.544, 18.918], [6.416, 5.885, 22.495], [10.328, 8.022, 12.424], [8.171, 3.03, 20.486], [8.167, 5.558, 20.684], [8.253, 3.116, 18.357], [3.149, 2.494, 14.026], [4.663, 1.785, 22.068], [4.668, 7.032, 22.074], [9.916, 5.884, 22.5], [9.916, 4.445, 20.972], [4.755, 3.842, 14.004], [1.167, 7.03, 22.079], [1.605, 1.295, 14.756], [6.418, 8.327, 22.448], [1.908, 6.384, 15.993], [4.666, 8.284, 20.492], [6.412, 0.639, 22.497], [10.284, 0.183, 17.202], [9.736, 1.49, 15.813], [10.181, 9.935, 14.336], [8.435, 8.667, 13.584], [9.942, 1.906, 13.223], [1.081, 8.011, 14.472], [6.981, 2.028, 16.908], [2.74, 9.351, 14.605], [1.935, 5.149, 12.473], [1.282, 8.497, 18.584], [6.449, 9.212, 18.711]]}, "notes_on_the_results": {"known_limit": "Where our DFT code holds a lanthanide's 4f shell in the core, it uses pslibrary's PAW files with an added f projector. That projector was set by agreement with VASP, so a repeat in VASP isn't wholly independent. "}, "run_times": ["melt and quench of 2 cells with the learned potential PET-MAD, 64 runs (154 atoms): 1,965 to 4,939 s each on 4 vCPUs (AMD EPYC, Intel Xeon).", "r²SCAN relaxation in our DFT code, 126 runs (154 atoms): 100 to 594 s each on 16 vCPUs (AMD EPYC, Intel Xeon).", "HSE06 single point in our DFT code, 4 runs (154 atoms): 413 to 609 s each on 16 vCPUs (AMD EPYC)."]}